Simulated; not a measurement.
{"fragment": "SiI4", "formula": "SiI4", "face": "hexagonal MoSi₂(10-11)", "about": "Part of a network of reactions for the thermal atomic layer deposition of MoSi2 on itself. The slab was cut from the crystal at rev-vdW-DF2's lattice (a = 4.612, c = 6.600 Å), and is 6.8 Å thick, with its lowest 45% of atoms held and Si outermost. In rev-vdW-DF2 it had the lowest surface energy, by only 0.7%, of 24 endings of 6 low-index faces that aren't polar, each in its smallest cell, at chemical potentials midway between those of the film's equilibria with its two neighbouring solids. In rev-vdW-DF2's tests of this slab with Cl, CO and an adatom, a finer k-mesh than the energies' moved an energy of adsorption by up to 0.02 eV (1.5%), a wider cell (where the site was the same) by 0.02 eV (1.3%), and more held layers by 0.03 eV (2.0%), where the percentages are of those energies' mean size. The solid MoSi2 of a cycle's reactions is the usual form, against which this one's static energy is +0.028 eV an atom in rev-vdW-DF2. The film is taken to be this form of the crystal, though it may grow in another, or be amorphous.", "method": "Plane-wave PAW DFT. rev-vdW-DF2 made the structures and vibrations, from starts that learned potentials proposed, and r²SCAN+rVV10, optB88-vdW and RPBE are single points on those structures. optB88-vdW is close kin to rev-vdW-DF2, so their agreement shows little, and RPBE has no dispersion, so it binds large fragments too weakly. A star marks what is adsorbed. Each fragment is alone in its cell on a clean face, where a film that grows is crowded and rough. Energies are electronic, with no zero-point energy unless they say so. The slab is Mo18Si42, with its lowest 27 atoms held, in a cell of 1.07 nm² by 27.5 Å, with a dipole correction. Its k-mesh is 2×2 shifted for structures and 3×3 for energies, which are extrapolated from a Gaussian smearing of 0.2 eV. Each energy had a search for lower electronic states. rev-vdW-DF2's also tested for a magnet, and the other methods have spin only where it found one. Free molecules and solids were relaxed in rev-vdW-DF2 too, in cells and meshes of their own, and each method has one cutoff for them and the slab. Atoms count as bonded within 1.22 times the sum of their covalent radii plus 0.1 Å, and hollows of different stacking aren't told apart. Wavenumbers are with the slab held still, so by the reduced mass the stretch of a bond to one of its atoms is too low, by up to about half where that atom is much the lighter.", "search": "The learned potential PET-MAD relaxed 112 starts, which were made by bringing the free molecule down onto the face, so a form that lies behind a barrier isn't among them. It then tried 96 changes to the lowest. Another learned potential relaxed 144 more starts. DFT relaxed 5 of the proposed structures.", "known_errors": ["Against 9 binding energies of H, O and small molecules on Ru, Rh and Ir, derived from measurements, the mean absolute error was 0.33 eV (29% of the mean size) in rev-vdW-DF2, 0.49 (43%) in r²SCAN+rVV10, 0.33 (29%) in optB88-vdW and 0.29 (25%) in RPBE. In rev-vdW-DF2, all of them were too strong. RPBE's error is mostly that of NH₃ and two alkanes, which it binds too weakly or not at all. In rev-vdW-DF2, 7 differences between them of over 0.2 eV (0.61 on average) were 25% off, and 100% had the right sign. So rev-vdW-DF2 missed our pass mark (0.2 eV and 25%, with differences under 50% off and 85% right in sign). Trends between faces are barely tested. No measured case had a halogen, a precursor or a large ligand, or was on Mo or a compound.", "A random 75 early fragments were searched again, about three times as hard and from another seed. In rev-vdW-DF2 that found a state over 0.1 eV lower (3% of a mean formation energy) in 6 of them, by at most 0.8 eV. The larger ones among them had had about 50 to 65 starts on PET-MAD, where later ones have 112."], "adsorption_energy_eV": {"reaction": "SiI4(g) → SiI4*", "rev-vdW-DF2": -0.75, "r²SCAN+rVV10": -0.74, "optB88-vdW": -0.88, "RPBE": 0.33, "range": "1.21 eV, 179% of their mean size (0.14 eV without RPBE)", "signs": "differ, but only by RPBE's"}, "formation_energy_eV": {"reaction": "4 HI(g) + SiH4(g) → SiI4* + 4 H2(g)", "rev-vdW-DF2": -3.41, "r²SCAN+rVV10": -3.5, "optB88-vdW": -3.61, "RPBE": -1.99, "range": "1.62 eV, 52% of their mean size (0.20 eV without RPBE)", "signs": "agree"}, "desorption": {"about": "Whole, by detailed balance with an ideal gas, assuming that every collision sticks with no barrier, on 15 sites a nm². It may react sooner. The adsorbate's atoms vibrate harmonically on a rigid slab, with imaginary modes and those under 50 cm⁻¹ raised to that, which understates the entropy of what is loosely bound.", "°C": [200, 300, 400], "rev-vdW-DF2_zero_point_change_on_adsorbing_eV": 0.01, "free_energy_of_adsorption_at_10_Pa_eV": {"rev-vdW-DF2": [0.59, 0.85, 1.11], "r²SCAN+rVV10": [0.59, 0.86, 1.12], "optB88-vdW": [0.46, 0.72, 0.99]}, "log10_rate_constant_per_s": {"rev-vdW-DF2": [9.8, 11.0, 11.8], "r²SCAN+rVV10": [9.9, 11.0, 11.8], "optB88-vdW": [8.4, 9.9, 10.8], "range": [1.5, 1.1, 1.0]}, "unbound_at_this_structure_or_too_weakly_bound_for_a_rate_in": ["RPBE"]}, "in_rev-vdW-DF2": {"bonded": "no bond to the slab", "bonds_to_the_slab_Å": "none, and the nearest contact is 3.42 Å", "own_bonds_Å": {"I1–Si2": 2.45, "Si2–I3": 2.48, "Si2–I4": 2.45, "Si2–I5": 2.47}, "bader_charge_e": 0.01, "bader_charges_e": {"I1": -0.41, "Si2": 1.6, "I3": -0.38, "I4": -0.41, "I5": -0.39}, "work_function_eV": {"clean": 5.07, "with_it": 4.78}, "largest_move_of_a_slab_atom_Å": 0.01, "wavenumbers_cm-1": "10 11 15 19 23 24 55 57 83 84 85 150 356 375 389", "poses_and_their_eV_above_it_on_the_structures_mesh": [["no bond to the slab", 0.0], ["no bond to the slab", 0.06]], "structure_Å": "I1 0.00 0.00 6.16; Si2 -0.46 0.35 3.78; I3 1.61 1.17 2.68; I4 -2.23 2.02 3.48; I5 -1.12 -1.78 2.72"}, "run_times": ["a search for a fragment's poses with the learned potential PET-MAD (65 atoms): 401 s on 16 vCPUs (AMD EPYC).", "relaxations with a learned potential, and not DFT (65 atoms): 20 s on one shared H100.", "rev-vdW-DF2 relaxation of a slab, 7 runs (60 to 65 atoms): 35 to 352 s each on 16 vCPUs (AMD EPYC, Intel Xeon).", "rev-vdW-DF2 single point on a slab, with a search for lower electronic states, 3 runs (60 to 65 atoms): 16 to 271 s each on 16 vCPUs (AMD EPYC, Intel Xeon).", "r²SCAN+rVV10 single point on a slab, with a search for lower electronic states, 2 runs (60 to 65 atoms): 78 to 134 s each on 16 vCPUs (AMD EPYC, Intel Xeon).", "optB88-vdW single point on a slab, with a search for lower electronic states, 2 runs (60 to 65 atoms): 53 to 60 s each on 16 vCPUs (AMD EPYC, Intel Xeon).", "RPBE single point on a slab, with a search for lower electronic states, 2 runs (60 to 65 atoms): 20 to 26 s each on 16 vCPUs (AMD EPYC).", "rev-vdW-DF2 force constants of an adsorbate by finite differences in the DFT code (65 atoms): 846 s on 16 vCPUs (Intel Xeon)."]}